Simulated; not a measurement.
{"formula": "C8H6Br4", "space_group": "P-1", "property": "band gap", "method": {"name": "HSE06, without phonons or spin–orbit coupling, but for the values that name the coupling", "program": "dft", "known_error": ""}, "notes": ["Coordinates of k are in the reciprocal axes of the conventional cell."], "values": {"band_gap_eV": 3.88, "gap_type": "indirect", "valence_top_at": "zone-boundary point k = (0.5, 0.5, 0)", "conduction_bottom_at": "zone-boundary point k = (0, 0, 0.5)", "least_direct_gap_eV": 4.06, "least_direct_gap_at": "zone-boundary point k = (0, 0, 0.5)", "band_gap_with_spin_orbit_eV": 3.87}, "structure": {"cell": {"a": 4.272, "b": 7.339, "c": 8.697, "alpha": 72.47, "beta": 83.65, "gamma": 85.02}, "sites": [["C", "2i", 0.0084, 0.2078, 0.1458], ["C", "2i", 0.2606, 0.0995, 0.074], ["C", "2i", 0.3708, 0.1747, 0.9114], ["C", "2i", 0.3951, 0.9229, 0.1609], ["H", "2i", 0.1393, 0.882, 0.7557], ["H", "2i", 0.1325, 0.6951, 0.9444], ["H", "2i", 0.2688, 0.3109, 0.8416], ["Br", "2i", 0.1925, 0.3783, 0.2484], ["Br", "2i", 0.2559, 0.8096, 0.3812]], "relaxed_in": "r²SCAN+rVV10", "starting_structure": "a measured one from the Crystallography Open Database"}, "ground_state": {"method": "r²SCAN+rVV10", "program": "dft", "energy_above_hull_meV_per_atom": 141, "band_gap_eV": 3.11, "magnetic_order": "none"}, "notes_on_the_results": {"notes": ["The gap with spin–orbit coupling is HSE06's, less the 0.01 eV that the coupling takes from the gap in r²SCAN on this structure."]}, "run_times": {"this_property": ["HSE06 single point with band energies (18 atoms, 30 k-points, bands at 6 k-points): 15 s on 16 vCPUs (AMD EPYC).", "r²SCAN single point (18 atoms, 36 k-points): 9 s on 4 vCPUs (AMD EPYC).", "r²SCAN single point (18 atoms, 160 k-points): 8 s on 16 vCPUs (AMD EPYC).", "r²SCAN single point with band energies, 2 runs (18 atoms, 36 k-points): 6 s (bands at 30 k-points) and 8 s (bands at 133 k-points) on 16 vCPUs (AMD EPYC).", "r²SCAN single point with band energies (18 atoms, 36 k-points, bands at 15 k-points): 10 s on 4 vCPUs (AMD EPYC).", "r²SCAN+SOC single point with band energies (18 atoms, 36 k-points, with a search for the band edges over many further k-points): 8 s on 16 vCPUs (AMD EPYC).", "Together these used 13 vCPU-minutes.", "Of these, the runs added for a study of the band edges with spin–orbit coupling (methods run: r²SCAN, r²SCAN+SOC) used 9.3 vCPU-minutes.", "A calculation may also rest on runs that weren't added for it."]}}